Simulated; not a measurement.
{"formula": "C15H8FNO2", "space_group": "P-1", "property": "orbital make-up of the electronic states", "method": {"name": "r²SCAN+rVV10, with Löwdin's projections of the states", "program": "our DFT code", "known_error": "In our tests on 61 crystals, our DFT code and VASP agreed within 0.05 eV on a centre and 1 point on a share nine times in ten, but another choice of orbitals often changes a share by 10 to 60% of itself, and typically moves a centre by 0.1 eV, or by 0.3 for an early metal's d and 0.7 for a metal's p."}, "notes": ["Our DFT code projects the states on free atoms' orbitals, made orthogonal by Löwdin's method, and our own script averages over energy, so counts and shares are approximate.", "A shell's centre is the mean energy of the middle 80% of its filled states, over all its element's atoms, and its marks are the means around their 10% and 90% points. Its count includes its share of the bonds, so a formally empty shell has one too.", "Energies are from the valence-band top, and states are counted down to −12 eV. A shell may have gaps between its marks, so its centre is a mean and needn't be a level. Weight in a distant band can pull a mark far out, and the centre too.", "The shares of the highest filled and the lowest empty state are means over any states that are degenerate with them. Those within 0.3 eV can differ, since a flatter band nearby can outweigh that state.", "The rest of the states lies in shells that aren't named, such as most elements' outer s, or in no orbital, as between the atoms.", "The remaining notes are on the crystal's structure and ground state.", "In a crystal of molecules, the gap in r²SCAN+rVV10 was typically 35 to 45% narrower than by G₀W₀ in our tests."], "caution": "Some of these results are doubtful; see the notes after them.", "values": {"filled_shells": {"C 2p": {"electrons_per_atom": 2.6, "centre_eV": -5.31, "lower_mark_eV": -9.9, "upper_mark_eV": -1.2}, "H 1s": {"electrons_per_atom": 0.7, "centre_eV": -6.35, "lower_mark_eV": -10.0, "upper_mark_eV": -3.6}, "O 2p": {"electrons_per_atom": 4.4, "centre_eV": -4.56, "lower_mark_eV": -8.7, "upper_mark_eV": -1.1}, "N 2p": {"electrons_per_atom": 3.6, "centre_eV": -6.05, "lower_mark_eV": -10.4, "upper_mark_eV": -1.1}, "F 2p": {"electrons_per_atom": 5.3, "centre_eV": -6.33, "lower_mark_eV": -9.5, "upper_mark_eV": -3.6}}, "shares_within_0.3_eV_of_the_valence_band_top_percent": {"C 2p": 73, "O 2p": 18, "N 2p": 7, "F 2p": 2, "the rest": 1}, "shares_within_0.3_eV_of_the_conduction_band_bottom_percent": {"C 2p": 87, "O 2p": 5, "N 2p": 4, "the rest": 4}, "shares_of_the_highest_filled_state_percent": {"C 2p": 71, "O 2p": 20, "N 2p": 7, "F 2p": 1, "the rest": 1}, "shares_of_the_lowest_empty_state_percent": {"C 2p": 85, "N 2p": 6, "O 2p": 5, "the rest": 4}}, "structure": {"cell": {"a": 5.343, "b": 9.145, "c": 10.964, "alpha": 83.53, "beta": 81.04, "gamma": 81.44}, "sites": [["C", "2i", 0.0197, 0.1294, 0.1363], ["C", "2i", 0.0406, 0.1992, 0.3374], ["C", "2i", 0.0561, 0.4217, 0.7895], ["C", "2i", 0.0678, 0.3635, 0.6756], ["C", "2i", 0.0877, 0.7764, 0.4595], ["C", "2i", 0.0936, 0.2627, 0.4431], ["C", "2i", 0.1135, 0.7287, 0.3395], ["C", "2i", 0.1335, 0.61, 0.1143], ["C", "2i", 0.1393, 0.2009, 0.2117], ["C", "2i", 0.171, 0.8755, 0.6182], ["C", "2i", 0.1932, 0.9429, 0.8161], ["C", "2i", 0.2754, 0.357, 0.4601], ["C", "2i", 0.2925, 0.9473, 0.691], ["C", "2i", 0.3042, 0.7613, 0.2413], ["C", "2i", 0.3095, 0.7009, 0.1319], ["H", "2i", 0.0907, 0.1313, 0.0382], ["H", "2i", 0.1499, 0.5653, 0.0256], ["H", "2i", 0.1942, 0.4936, 0.7996], ["H", "2i", 0.285, 0.9946, 0.8784], ["H", "2i", 0.3022, 0.2578, 0.1749], ["H", "2i", 0.3735, 0.4717, 0.5932], ["H", "2i", 0.4456, 0.8305, 0.2516], ["H", "2i", 0.4592, 0.9998, 0.6517], ["O", "2i", 0.247, 0.8622, 0.4934], ["O", "2i", 0.442, 0.4008, 0.3772], ["N", "2i", 0.2514, 0.3988, 0.5783], ["F", "2i", 0.4942, 0.7299, 0.0367]], "relaxed_in": "r²SCAN+rVV10", "starting_structure": "a measured one from the Crystallography Open Database"}, "ground_state": {"method": "r²SCAN+rVV10", "program": "our DFT code", "energy_above_hull_meV_per_atom": 247, "magnetic_order": "none"}, "notes_on_the_results": {"notes": ["What a shell has below the lowest energy that is counted, as in the 2s bands of N, O and F, is left out, so its count can be short. That limit may run through a band here, so the marks and centres of H 1s and N 2p may depend on it.", "The remaining notes are on the crystal's structure and ground state.", "Its volume ends 7% smaller than in the measured structure from which it began. The calculation leaves out thermal and zero-point expansion."]}, "run_times": {"this_property": ["Our DFT code, r²SCAN+rVV10 single point with density of states (54 atoms, 45 k-points, 396-point k-mesh for the density of states): 2.1 min on 16 vCPUs (AMD EPYC)."]}}